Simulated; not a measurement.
{"material": "amorphous Si₁₆Sb₈Se₇₆", "family": "chalcogenide glasses", "design": {"Ge": 0, "As": 0, "Sb": 8, "Si": 16, "Ga": 0, "chalcogens": {"Se": 100}}, "nominal_atomic_percent": {"Si": 16, "Sb": 8, "Se": 76.0}, "method": "Two learned potentials were used, both NEPs fitted to r²SCAN-D3. The second is the first, fitted further with 1,739 structures of Sb with S, Se or Te. The first cooled 16 melts of about 400 atoms from 1400 K at 0.5 K/ps in LAMMPS. The second cooled 16 melts of about 400 atoms from 1400 K at 0.5 K/ps in LAMMPS. The melts were cooled under 0.1 GPa, which was then released. The density and the number density are the first potential's, at 300 K, over the 16 of its glasses that stayed amorphous. The neighbours are the second's, at 300 K, over the 16 of its own that stayed amorphous, and its density is given apart, as that hasn't been compared with measurements. The mean coordination counts an atom's neighbours, which lie within 1.18 times the sum of the covalent radii. The neighbours are counted in the same way. The rest are means over small cells of about 80 atoms, which the second potential quenched faster, at its own density. r²SCAN-D3 in the DFT code relaxed the atoms without spin, with the volume held, and HSE06 was run on the result. A gap lies between a cell's highest filled and lowest empty levels at Γ. The gap without tail states leaves about four orbitals per hundred atoms out of each band. The formation energy is from the elements' crystals, with no correction. The quench is many orders of magnitude faster than any real melt's, and the glass has no hydrogen or pores, so a deposited film may be denser or lighter. This composition may crystallise or unmix when it is really melted. The potentials' structures are approximate, which can leave the gaps a little too narrow, and the second's haven't been compared with measurements. No glass with Sb and without Ge was compared with measurements. In such selenides the first potential has given Sb four Se at 2.72 Å, where measured Ge–Ga–Sb–Se glasses have three at 2.58 Å, so its network, and with it the density, may be an artefact.", "check_against_measurements": {"summary": "This method's density was compared with 44 bulk chalcogenide glasses. It was 5% low on average and 12% low at worst, and a change between any two was off by 4.4% (root mean square). Between like glasses of one series it did no better than keeping the volume of an atom constant. The error follows the composition, for a reason that is unchecked. Ge–As–Se glasses with at most 25% Ge and at least 60% Se were 6 to 10% too light and GeS₂ 12%, while selenides with 33 to 40% Ge were within 2%, glasses with Ga within about 3%, and tellurides 0 to 5% too light. The number density is the same quantity over the known mean mass, so it has the same errors. No deposited film was compared, and nor was any gap, formation energy or coordination number.", "properties": {"density": {"bar": "met", "least_change_taken_as_resolved": "13%"}, "number density": {"bar": "met", "least_change_taken_as_resolved": "13%"}}}, "density_g_per_cm3": {"mean": 3.861, "standard_error": 0.007}, "atoms_per_nm3": {"mean": 31.317, "standard_error": 0.056}, "mean_coordination": {"mean": 2.407, "standard_error": 0.002}, "formation_energy_ev_per_atom": {"mean": -0.207, "standard_error": 0.003}, "r2scan_gap_ev": null, "r2scan_gap_without_tail_states_ev": {"mean": 1.792, "standard_error": 0.046}, "hse06_gap_ev": null, "hse06_gap_without_tail_states_ev": {"mean": 2.372, "standard_error": 0.045}, "each_glass_density_g_per_cm3": [3.89, 3.831, 3.832, 3.84, 3.866, 3.867, 3.832, 3.858, 3.88, 3.873, 3.843, 3.868, 3.867, 3.88, 3.824, 3.931], "neighbours": {"Sb": {"Si": {"number": 0.002, "distance_angstrom": 2.628}, "Se": {"number": 3.037, "distance_angstrom": 2.636}}, "Si": {"Sb": {"number": 0.001, "distance_angstrom": 2.628}, "Si": {"number": 0.012, "distance_angstrom": 2.357}, "Se": {"number": 3.987, "distance_angstrom": 2.289}}, "Se": {"Sb": {"number": 0.32, "distance_angstrom": 2.636}, "Si": {"number": 0.839, "distance_angstrom": 2.289}, "Se": {"number": 0.846, "distance_angstrom": 2.361}}}, "small_cells": {"asked": 6, "relaxed": 6, "with_hse06": 6, "whose_relaxation_ended_early": 0, "with_crystalline_order": 0}, "second_potentials_density_g_per_cm3": {"mean": 3.919, "standard_error": 0.01}, "notes_on_the_results": {"why_null": "Values of r2scan_gap_ev and hse06_gap_ev that aren't known to be sound are left out."}, "run_times": ["the first learned potential's quench at 0.5 K/ps in LAMMPS, 4 melts to a run, 4 runs (400 atoms): 4,606 to 7,024 s each on 4 vCPUs (AMD EPYC).", "the second learned potential's quench at 0.5 K/ps in LAMMPS, 16 melts to a run: 7,184 s on 16 vCPUs (AMD EPYC).", "the second learned potential's quench of small cells in LAMMPS, 6 cells to a run: 99 s on 8 vCPUs (Intel Xeon).", "r²SCAN-D3 relaxation of the atoms in the DFT code, 6 cells to a run: 476 s on 16 vCPUs (Intel Xeon).", "HSE06 single point, 6 cells to a run: 256 s on 16 vCPUs (Intel Xeon).", "r²SCAN-D3 single point, 6 cells to a run: 144 s on 16 vCPUs (Intel Xeon)."]}